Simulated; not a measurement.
{"material": "amorphous Dy₀.₆Al₀.₄O₁.₅ on 4H-SiC", "family": "amorphous insulators on GaN and silicon carbide", "design": {"channel": "4H-SiC", "host": "Dy", "guest": "Al", "share": 0.4, "nitrogen": 0}, "what": "one periodic stack of amorphous Dy₀.₆Al₀.₄O₁.₅ and 4H-SiC(0001), with two interfaces", "formula": "Al16Dy24C120H24O72Si120", "method": "Quenched from the melt with the learned potential PET-MAD, and partly relaxed in r²SCAN (our DFT code) with the channel's inner planes held. The barriers use this stack's line-up, HSE06 edges for the channel, and dielectric-dependent PBE0 edges for the vibrating glass. The channel is two mirrored halves, whose backs are capped with hydrogen and face each other across a gap.", "check_against_measurements": {"summary": "Barriers for holes were compared with 18 photoemission values from three groups, mostly of simple oxides on GaN. A change of insulator within one group's values was 0.63 eV off, against 1.03 eV for predicting no change, but among the metal oxides alone it was hardly better than predicting no change. Barriers for electrons failed the same check (1.6 eV off, no better than no change), and oxynitrides, the interface's own dipole and the other properties are unchecked.", "properties": {"barrier for holes": {"bar": "missed, with an error in a change of 0.63 eV, where 0.5 was allowed and predicting no change gives 1.03", "least_change_taken_as_resolved": "0.65 eV"}}, "failed": {"barrier for electrons": "an error in a change of 1.63 eV, against a bar of 0.50 and 1.60 for predicting no change"}}, "known_limit": "Against 12 measured cases on GaN and SiC, ten of this method's conduction edges were within about 0.8 eV, as often high as low. MgO's was about 3 eV too low, and that of an oxide of Al and Ti 1.5 eV too high. So a change in the barrier for electrons between insulators was no better than predicting none. Where our DFT code holds a lanthanide's 4f shell in the core, it uses pslibrary's PAW files with an added f projector. That projector was set by agreement with VASP, so a repeat in VASP isn't wholly independent.", "caveats": ["The learned potential treated Dy as Y. DFT has Dy with its 4f shell in the core, so the edges leave out any 4f levels.", "By our own rule, a cell is partly crystallised if its cations' strongest Bragg peak is over half a perfect crystal's. Glassy ones have 0.15 to 0.4 of it, and some lie between.", "The hybrid's gaps of these glasses can miss those of real films by about 2 eV either way. Silica's is 9.9 eV against a measured 8.9 (Afanas'ev and Stesmans, 2000), and MgO's barriers on GaN are 2.3 eV for holes and 0.1 for electrons, against a measured 1.2 and 2.8 (Supardan and colleagues, 2019)."], "quench_ps": 13.8, "partly_crystallised": false, "strongest_bragg_peak_of_the_cations": 0.359, "barriers_ev": {"electrons": 0.3, "holes": 2.827}, "r2scan_gap_at_one_k_point_ev": 2.498, "largest_force_left_ev_angstrom": 0.077, "structure_from_learned_potential": {"lattice_angstrom": [[9.228, 5.328, 0.0], [-9.228, 5.328, 0.0], [0.0, 0.0, 45.147]], "sites_fractional": [["Si", 0.9986, 0.5017, 0.6064], ["Si", 0.1693, 0.8408, 0.6089], ["Si", 0.0003, 0.0076, 0.6087], ["Si", 0.1645, 0.3341, 0.6056], ["Si", 0.341, 0.6659, 0.6062], ["Si", 0.3335, 0.1764, 0.6059], ["Si", 0.5063, 0.5054, 0.6058], ["Si", 0.6681, 0.8422, 0.6089], ["Si", 0.4959, 0.0062, 0.6075], ["Si", 0.6673, 0.3392, 0.6067], ["Si", 0.8306, 0.6695, 0.6077], ["Si", 0.832, 0.173, 0.607], ["C", 0.1694, 0.6705, 0.595], ["C", 0.3313, 0.0056, 0.5932], ["C", 0.1644, 0.1684, 0.5923], ["C", 0.3354, 0.4983, 0.5922], ["C", 0.5016, 0.8401, 0.5938], ["C", 0.5033, 0.3381, 0.5922], ["C", 0.6686, 0.6752, 0.5932], ["C", 0.8341, 0.0063, 0.5939], ["C", 0.6649, 0.1709, 0.5935], ["C", 0.8339, 0.5048, 0.5929], ["C", 0.0, 0.8374, 0.5952], ["C", 0.9989, 0.3369, 0.5925], ["Si", 0.1671, 0.6676, 0.5519], ["Si", 0.3326, 0.0006, 0.5514], ["Si", 0.1657, 0.1663, 0.551], ["Si", 0.3338, 0.4994, 0.5508], ["Si", 0.5007, 0.8348, 0.5517], ["Si", 0.5007, 0.3339, 0.5508], ["Si", 0.6671, 0.6687, 0.5514], ["Si", 0.8335, 0.0009, 0.5518], ["Si", 0.6662, 0.1672, 0.5514], ["Si", 0.8333, 0.5009, 0.5511], ["Si", 0.0001, 0.8342, 0.5522], ["Si", 0.9996, 0.3336, 0.5509], ["C", 0.1667, 0.5, 0.5374], ["C", 0.3333, 0.8333, 0.5374], ["C", 0.1667, 1.0, 0.5374], ["C", 0.3333, 0.3333, 0.5374], ["C", 0.5, 0.6667, 0.5374], ["C", 0.5, 0.1667, 0.5374], ["C", 0.6667, 0.5, 0.5374], ["C", 0.8333, 0.8333, 0.5374], ["C", 0.6667, 1.0, 0.5374], ["C", 0.8333, 0.3333, 0.5374], ["C", 0.0, 0.6667, 0.5374], ["C", 0.0, 0.1667, 0.5374], ["Si", 0.1667, 0.5, 0.4955], ["Si", 0.3333, 0.8333, 0.4955], ["Si", 0.1667, 1.0, 0.4955], ["Si", 0.3333, 0.3333, 0.4955], ["Si", 0.5, 0.6667, 0.4955], ["Si", 0.5, 0.1667, 0.4955], ["Si", 0.6667, 0.5, 0.4955], ["Si", 0.8333, 0.8333, 0.4955], ["Si", 0.6667, 1.0, 0.4955], ["Si", 0.8333, 0.3333, 0.4955], ["Si", 0.0, 0.6667, 0.4955], ["Si", 0.0, 0.1667, 0.4955], ["C", 0.1667, 0.6667, 0.4815], ["C", 0.3333, 0.0, 0.4815], ["C", 0.1667, 0.1667, 0.4815], ["C", 0.3333, 0.5, 0.4815], ["C", 0.5, 0.8333, 0.4815], ["C", 0.5, 0.3333, 0.4815], ["C", 0.6667, 0.6667, 0.4815], ["C", 0.8333, 0.0, 0.4815], ["C", 0.6667, 0.1667, 0.4815], ["C", 0.8333, 0.5, 0.4815], ["C", 0.0, 0.8333, 0.4815], ["C", 0.0, 0.3333, 0.4815], ["Si", 0.1667, 0.6667, 0.4397], ["Si", 0.3333, 0.0, 0.4397], ["Si", 0.1667, 0.1667, 0.4397], ["Si", 0.3333, 0.5, 0.4397], ["Si", 0.5, 0.8333, 0.4397], ["Si", 0.5, 0.3333, 0.4397], ["Si", 0.6667, 0.6667, 0.4397], ["Si", 0.8333, 0.0, 0.4397], ["Si", 0.6667, 0.1667, 0.4397], ["Si", 0.8333, 0.5, 0.4397], ["Si", 0.0, 0.8333, 0.4397], ["Si", 0.0, 0.3333, 0.4397], ["C", 1.0, 0.5, 0.4259], ["C", 0.1667, 0.8333, 0.4259], ["C", 0.0, 0.0, 0.4259], ["C", 0.1667, 0.3333, 0.4259], ["C", 0.3333, 0.6667, 0.4259], ["C", 0.3333, 0.1667, 0.4259], ["C", 0.5, 0.5, 0.4259], ["C", 0.6667, 0.8333, 0.4259], ["C", 0.5, 1.0, 0.4259], ["C", 0.6667, 0.3333, 0.4259], ["C", 0.8333, 0.6667, 0.4259], ["C", 0.8333, 0.1667, 0.4259], ["Si", 1.0, 0.5, 0.3839], ["Si", 0.1667, 0.8333, 0.3839], ["Si", 0.0, 0.0, 0.3839], ["Si", 0.1667, 0.3333, 0.3839], ["Si", 0.3333, 0.6667, 0.3839], ["Si", 0.3333, 0.1667, 0.3839], ["Si", 0.5, 0.5, 0.3839], ["Si", 0.6667, 0.8333, 0.3839], ["Si", 0.5, 1.0, 0.3839], ["Si", 0.6667, 0.3333, 0.3839], ["Si", 0.8333, 0.6667, 0.3839], ["Si", 0.8333, 0.1667, 0.3839], ["C", 0.1667, 0.6667, 0.3699], ["C", 0.3333, 0.0, 0.3699], ["C", 0.1667, 0.1667, 0.3699], ["C", 0.3333, 0.5, 0.3699], ["C", 0.5, 0.8333, 0.3699], ["C", 0.5, 0.3333, 0.3699], ["C", 0.6667, 0.6667, 0.3699], ["C", 0.8333, 0.0, 0.3699], ["C", 0.6667, 0.1667, 0.3699], ["C", 0.8333, 0.5, 0.3699], ["C", 0.0, 0.8333, 0.3699], ["C", 0.0, 0.3333, 0.3699], ["H", 0.1667, 0.6667, 0.3462], ["H", 0.3333, 0.0, 0.3462], ["H", 0.1667, 0.1667, 0.3462], ["H", 0.3333, 0.5, 0.3462], ["H", 0.5, 0.8333, 0.3462], ["H", 0.5, 0.3333, 0.3462], ["H", 0.6667, 0.6667, 0.3462], ["H", 0.8333, 0.0, 0.3462], ["H", 0.6667, 0.1667, 0.3462], ["H", 0.8333, 0.5, 0.3462], ["H", 0.0, 0.8333, 0.3462], ["H", 0.0, 0.3333, 0.3462], ["Si", 0.9981, 0.5019, 0.9995], ["Si", 0.1681, 0.8358, 0.0019], ["Si", 0.0043, 0.0063, 0.9987], ["Si", 0.1679, 0.3394, 0.9993], ["Si", 0.3363, 0.6688, 0.0023], ["Si", 0.3324, 0.1689, 0.0013], ["Si", 0.502, 0.5041, 0.997], ["Si", 0.6651, 0.8343, 0.9998], ["Si", 0.5016, 0.0019, 0.0012], ["Si", 0.6674, 0.3356, 0.9988], ["Si", 0.8356, 0.6713, 0.9998], ["Si", 0.8314, 0.1655, 0.9971], ["C", 0.1665, 0.6679, 0.0145], ["C", 0.3344, 0.0023, 0.0147], ["C", 0.1676, 0.1714, 0.0139], ["C", 0.3364, 0.5022, 0.0137], ["C", 0.5011, 0.8364, 0.0148], ["C", 0.5008, 0.3365, 0.0126], ["C", 0.6665, 0.6682, 0.0133], ["C", 0.8347, 0.0018, 0.0127], ["C", 0.6682, 0.169, 0.0131], ["C", 0.8327, 0.5016, 0.0136], ["C", 0.0029, 0.8386, 0.0135], ["C", 0.9974, 0.3337, 0.0124], ["Si", 0.1661, 0.6665, 0.0562], ["Si", 0.3335, 0.0004, 0.0563], ["Si", 0.1665, 0.1675, 0.0557], ["Si", 0.3344, 0.5, 0.0556], ["Si", 0.5006, 0.8339, 0.0563], ["Si", 0.5005, 0.3346, 0.0552], ["Si", 0.6662, 0.6665, 0.0552], ["Si", 0.8338, 0.0006, 0.055], ["Si", 0.6676, 0.1674, 0.0554], ["Si", 0.8329, 0.4999, 0.0554], ["Si", 0.0002, 0.8344, 0.0557], ["Si", 0.9989, 0.3329, 0.055], ["C", 0.1667, 0.5, 0.0696], ["C", 0.3333, 0.8333, 0.0696], ["C", 0.1667, 1.0, 0.0696], ["C", 0.3333, 0.3333, 0.0696], ["C", 0.5, 0.6667, 0.0696], ["C", 0.5, 0.1667, 0.0696], ["C", 0.6667, 0.5, 0.0696], ["C", 0.8333, 0.8333, 0.0696], ["C", 0.6667, 1.0, 0.0696], ["C", 0.8333, 0.3333, 0.0696], ["C", 0.0, 0.6667, 0.0696], ["C", 0.0, 0.1667, 0.0696], ["Si", 0.1667, 0.5, 0.1115], ["Si", 0.3333, 0.8333, 0.1115], ["Si", 0.1667, 1.0, 0.1115], ["Si", 0.3333, 0.3333, 0.1115], ["Si", 0.5, 0.6667, 0.1115], ["Si", 0.5, 0.1667, 0.1115], ["Si", 0.6667, 0.5, 0.1115], ["Si", 0.8333, 0.8333, 0.1115], ["Si", 0.6667, 1.0, 0.1115], ["Si", 0.8333, 0.3333, 0.1115], ["Si", 0.0, 0.6667, 0.1115], ["Si", 0.0, 0.1667, 0.1115], ["C", 0.1667, 0.6667, 0.1255], ["C", 0.3333, 0.0, 0.1255], ["C", 0.1667, 0.1667, 0.1255], ["C", 0.3333, 0.5, 0.1255], ["C", 0.5, 0.8333, 0.1255], ["C", 0.5, 0.3333, 0.1255], ["C", 0.6667, 0.6667, 0.1255], ["C", 0.8333, 0.0, 0.1255], ["C", 0.6667, 0.1667, 0.1255], ["C", 0.8333, 0.5, 0.1255], ["C", 0.0, 0.8333, 0.1255], ["C", 0.0, 0.3333, 0.1255], ["Si", 0.1667, 0.6667, 0.1673], ["Si", 0.3333, 0.0, 0.1673], ["Si", 0.1667, 0.1667, 0.1673], ["Si", 0.3333, 0.5, 0.1673], ["Si", 0.5, 0.8333, 0.1673], ["Si", 0.5, 0.3333, 0.1673], ["Si", 0.6667, 0.6667, 0.1673], ["Si", 0.8333, 0.0, 0.1673], ["Si", 0.6667, 0.1667, 0.1673], ["Si", 0.8333, 0.5, 0.1673], ["Si", 0.0, 0.8333, 0.1673], ["Si", 0.0, 0.3333, 0.1673], ["C", 1.0, 0.5, 0.1811], ["C", 0.1667, 0.8333, 0.1811], ["C", 0.0, 0.0, 0.1811], ["C", 0.1667, 0.3333, 0.1811], ["C", 0.3333, 0.6667, 0.1811], ["C", 0.3333, 0.1667, 0.1811], ["C", 0.5, 0.5, 0.1811], ["C", 0.6667, 0.8333, 0.1811], ["C", 0.5, 1.0, 0.1811], ["C", 0.6667, 0.3333, 0.1811], ["C", 0.8333, 0.6667, 0.1811], ["C", 0.8333, 0.1667, 0.1811], ["Si", 1.0, 0.5, 0.2231], ["Si", 0.1667, 0.8333, 0.2231], ["Si", 0.0, 0.0, 0.2231], ["Si", 0.1667, 0.3333, 0.2231], ["Si", 0.3333, 0.6667, 0.2231], ["Si", 0.3333, 0.1667, 0.2231], ["Si", 0.5, 0.5, 0.2231], ["Si", 0.6667, 0.8333, 0.2231], ["Si", 0.5, 1.0, 0.2231], ["Si", 0.6667, 0.3333, 0.2231], ["Si", 0.8333, 0.6667, 0.2231], ["Si", 0.8333, 0.1667, 0.2231], ["C", 0.1667, 0.6667, 0.237], ["C", 0.3333, 0.0, 0.237], ["C", 0.1667, 0.1667, 0.237], ["C", 0.3333, 0.5, 0.237], ["C", 0.5, 0.8333, 0.237], ["C", 0.5, 0.3333, 0.237], ["C", 0.6667, 0.6667, 0.237], ["C", 0.8333, 0.0, 0.237], ["C", 0.6667, 0.1667, 0.237], ["C", 0.8333, 0.5, 0.237], ["C", 0.0, 0.8333, 0.237], ["C", 0.0, 0.3333, 0.237], ["H", 0.1667, 0.6667, 0.2608], ["H", 0.3333, 0.0, 0.2608], ["H", 0.1667, 0.1667, 0.2608], ["H", 0.3333, 0.5, 0.2608], ["H", 0.5, 0.8333, 0.2608], ["H", 0.5, 0.3333, 0.2608], ["H", 0.6667, 0.6667, 0.2608], ["H", 0.8333, 0.0, 0.2608], ["H", 0.6667, 0.1667, 0.2608], ["H", 0.8333, 0.5, 0.2608], ["H", 0.0, 0.8333, 0.2608], ["H", 0.0, 0.3333, 0.2608], ["O", 0.0335, 0.4323, 0.8642], ["Dy", 0.202, 0.2216, 0.933], ["Dy", 0.0886, 0.674, 0.8815], ["O", 0.5937, 0.7879, 0.7467], ["Dy", 0.4851, 0.7325, 0.9266], ["O", 0.6315, 0.9616, 0.9056], ["O", 0.5088, 0.5084, 0.9604], ["Al", 0.6943, 0.4264, 0.8646], ["O", 0.6776, 0.8592, 0.6452], ["O", 0.9353, 0.7989, 0.7232], ["O", 0.0613, 0.2831, 0.7353], ["O", 0.8283, 0.1918, 0.6435], ["Al", 0.9522, 0.6436, 0.7161], ["Dy", 0.32, 0.0568, 0.6754], ["Dy", 0.4098, 0.0896, 0.8659], ["O", 0.2117, 0.8921, 0.7634], ["O", 0.3545, 0.0913, 0.812], ["Dy", 0.5864, 0.1693, 0.8043], ["O", 0.7807, 0.8811, 0.7924], ["O", 0.1546, 0.3244, 0.6415], ["O", 0.2104, 0.8829, 0.8616], ["O", 0.8139, 0.1505, 0.9605], ["Dy", 0.8273, 0.3199, 0.7407], ["Dy", 0.8316, 0.9711, 0.9326], ["O", 0.7923, 0.8303, 0.8529], ["O", 0.7, 0.7428, 0.9133], ["O", 0.851, 0.5433, 0.8424], ["Al", 0.0387, 0.8659, 0.7568], ["O", 0.6818, 0.3588, 0.6438], ["O", 0.4527, 0.0229, 0.707], ["O", 0.1524, 0.4568, 0.6913], ["Al", 0.8909, 0.9503, 0.8242], ["O", 0.58, 0.3031, 0.8381], ["O", 0.9557, 0.7733, 0.7901], ["O", 0.3168, 0.2731, 0.7576], ["Dy", 0.9956, 0.2091, 0.6778], ["O", 0.4028, 0.0708, 0.9142], ["O", 0.1909, 0.1721, 0.6979], ["O", 0.0803, 0.0397, 0.8267], ["O", 0.8156, 0.999, 0.6996], ["Al", 0.967, 0.4763, 0.8334], ["O", 0.0948, 0.3151, 0.8025], ["O", 0.8553, 0.353, 0.8063], ["O", 0.9162, 0.5464, 0.7493], ["O", 0.1887, 0.8374, 0.9638], ["O", 0.2482, 0.5959, 0.7565], ["Al", 0.3367, 0.0031, 0.949], ["Al", 0.9068, 0.2184, 0.8025], ["O", 0.3314, 0.6729, 0.966], ["Al", 0.2063, 0.4679, 0.7286], ["O", 0.6685, 0.3362, 0.9623], ["Al", 0.8294, 0.3725, 0.6651], ["Dy", 0.2671, 0.5597, 0.8046], ["O", 0.0476, 0.0365, 0.7573], ["O", 0.1814, 0.8482, 0.6457], ["O", 0.3356, 0.1995, 0.6415], ["Dy", 0.7967, 0.5459, 0.7911], ["Dy", 0.0818, 0.2555, 0.864], ["O", 0.0157, 0.0211, 0.9624], ["Al", 0.6601, 0.5015, 0.6686], ["Al", 0.6104, 0.7302, 0.7837], ["O", 0.8431, 0.6775, 0.9643], ["Dy", 0.1968, 0.6558, 0.667], ["O", 0.0135, 0.5243, 0.9633], ["Al", 0.1615, 0.1882, 0.7358], ["Al", 0.7665, 0.7081, 0.8809], ["O", 0.6838, 0.3376, 0.8977], ["Dy", 0.342, 0.3965, 0.6715], ["Dy", 0.8429, 0.8361, 0.6744], ["O", 0.1743, 0.3479, 0.9636], ["O", 0.124, 0.6356, 0.8211], ["Dy", 0.6145, 0.9962, 0.6782], ["O", 0.8088, 0.2531, 0.6949], ["O", 0.4896, 0.0035, 0.9643], ["O", 0.812, 0.6583, 0.6441], ["O", 0.9953, 0.0148, 0.6452], ["O", 0.0101, 0.1289, 0.9031], ["O", 0.4423, 0.7704, 0.6969], ["Dy", 0.1646, 0.8704, 0.8145], ["O", 0.2991, 0.3442, 0.8908], ["O", 0.1391, 0.7285, 0.7074], ["Dy", 0.3327, 0.8266, 0.7352], ["O", 0.237, 0.7027, 0.9153], ["O", 0.8631, 0.1012, 0.8331], ["O", 0.3206, 0.1468, 0.9645], ["O", 0.8849, 0.6562, 0.8962], ["Dy", 0.8216, 0.9819, 0.7478], ["Dy", 0.7014, 0.5284, 0.9339], ["O", 0.6103, 0.5328, 0.8716], ["O", 0.7869, 0.1391, 0.7716], ["O", 0.6497, 0.8359, 0.964], ["O", 0.4869, 0.0185, 0.6438], ["O", 0.3293, 0.4179, 0.8342], ["O", 0.5377, 0.0206, 0.8418], ["O", 0.8278, 0.514, 0.6901], ["O", 0.3854, 0.4996, 0.7198], ["O", 0.3546, 0.6469, 0.6413], ["O", 0.647, 0.6422, 0.6948], ["Al", 0.4235, 0.4914, 0.8683], ["O", 0.6426, 0.3168, 0.7636], ["Dy", 0.2578, 0.227, 0.804], ["Dy", 0.5255, 0.4043, 0.7377], ["Dy", 0.5982, 0.871, 0.8568], ["O", 0.5151, 0.3534, 0.6908], ["O", 0.5252, 0.5034, 0.6418], ["O", 0.4912, 0.7298, 0.81], ["Dy", 0.6511, 0.1657, 0.9293], ["Al", 0.5254, 0.6828, 0.7133], ["Al", 0.1752, 0.6669, 0.951], ["O", 0.989, 0.4927, 0.6435], ["O", 0.4458, 0.6626, 0.8776], ["O", 0.617, 0.5715, 0.7758]]}, "structure_after_r2scan": {"lattice_angstrom": [[9.228, 5.328, 0.0], [-9.228, 5.328, 0.0], [0.0, 0.0, 45.147]], "sites_fractional": [["Si", 0.9959, 0.4958, 0.606], ["Si", 0.1679, 0.8356, 0.6094], ["Si", 0.9988, 0.0027, 0.6086], ["Si", 0.1635, 0.3301, 0.6057], ["Si", 0.3402, 0.6646, 0.6065], ["Si", 0.332, 0.1715, 0.6058], ["Si", 0.5041, 0.5005, 0.6062], ["Si", 0.6675, 0.8363, 0.6086], ["Si", 0.4966, 0.0023, 0.6076], ["Si", 0.6655, 0.3338, 0.606], ["Si", 0.829, 0.6632, 0.6074], ["Si", 0.8316, 0.1688, 0.6065], ["C", 0.1673, 0.6662, 0.5951], ["C", 0.3308, 0.0013, 0.5936], ["C", 0.1635, 0.1648, 0.5924], ["C", 0.3343, 0.4963, 0.5928], ["C", 0.5016, 0.8368, 0.5937], ["C", 0.5014, 0.334, 0.5922], ["C", 0.667, 0.6698, 0.5932], ["C", 0.8331, 0.0021, 0.5938], ["C", 0.6645, 0.1669, 0.5932], ["C", 0.8324, 0.5001, 0.5926], ["C", 0.9988, 0.833, 0.5954], ["C", 0.9985, 0.333, 0.5922], ["Si", 0.1667, 0.6668, 0.552], ["Si", 0.3325, 0.9999, 0.5516], ["Si", 0.1655, 0.1657, 0.551], ["Si", 0.3337, 0.499, 0.5511], ["Si", 0.5009, 0.8343, 0.5517], ["Si", 0.5003, 0.3334, 0.5508], ["Si", 0.6667, 0.6676, 0.5514], ["Si", 0.8333, 0.0003, 0.5517], ["Si", 0.666, 0.1664, 0.5513], ["Si", 0.8331, 0.5001, 0.551], ["Si", 0.9999, 0.8335, 0.5523], ["Si", 0.9996, 0.333, 0.5508], ["C", 0.1667, 0.5, 0.5374], ["C", 0.3333, 0.8333, 0.5374], ["C", 0.1667, 1.0, 0.5374], ["C", 0.3333, 0.3333, 0.5374], ["C", 0.5, 0.6667, 0.5374], ["C", 0.5, 0.1667, 0.5374], ["C", 0.6667, 0.5, 0.5374], ["C", 0.8333, 0.8333, 0.5374], ["C", 0.6667, 1.0, 0.5374], ["C", 0.8333, 0.3333, 0.5374], ["C", 0.0, 0.6667, 0.5374], ["C", 0.0, 0.1667, 0.5374], ["Si", 0.1667, 0.5, 0.4955], ["Si", 0.3333, 0.8333, 0.4955], ["Si", 0.1667, 1.0, 0.4955], ["Si", 0.3333, 0.3333, 0.4955], ["Si", 0.5, 0.6667, 0.4955], ["Si", 0.5, 0.1667, 0.4955], ["Si", 0.6667, 0.5, 0.4955], ["Si", 0.8333, 0.8333, 0.4955], ["Si", 0.6667, 1.0, 0.4955], ["Si", 0.8333, 0.3333, 0.4955], ["Si", 0.0, 0.6667, 0.4955], ["Si", 0.0, 0.1667, 0.4955], ["C", 0.1667, 0.6667, 0.4815], ["C", 0.3333, 0.0, 0.4815], ["C", 0.1667, 0.1667, 0.4815], ["C", 0.3333, 0.5, 0.4815], ["C", 0.5, 0.8333, 0.4815], ["C", 0.5, 0.3333, 0.4815], ["C", 0.6667, 0.6667, 0.4815], ["C", 0.8333, 0.0, 0.4815], ["C", 0.6667, 0.1667, 0.4815], ["C", 0.8333, 0.5, 0.4815], ["C", 0.0, 0.8333, 0.4815], ["C", 0.0, 0.3333, 0.4815], ["Si", 0.1667, 0.6667, 0.4397], ["Si", 0.3333, 0.0, 0.4397], ["Si", 0.1667, 0.1667, 0.4397], ["Si", 0.3333, 0.5, 0.4397], ["Si", 0.5, 0.8333, 0.4397], ["Si", 0.5, 0.3333, 0.4397], ["Si", 0.6667, 0.6667, 0.4397], ["Si", 0.8333, 0.0, 0.4397], ["Si", 0.6667, 0.1667, 0.4397], ["Si", 0.8333, 0.5, 0.4397], ["Si", 0.0, 0.8333, 0.4397], ["Si", 0.0, 0.3333, 0.4397], ["C", 1.0, 0.5, 0.4259], ["C", 0.1667, 0.8333, 0.4259], ["C", 0.0, 0.0, 0.4259], ["C", 0.1667, 0.3333, 0.4259], ["C", 0.3333, 0.6667, 0.4259], ["C", 0.3333, 0.1667, 0.4259], ["C", 0.5, 0.5, 0.4259], ["C", 0.6667, 0.8333, 0.4259], ["C", 0.5, 1.0, 0.4259], ["C", 0.6667, 0.3333, 0.4259], ["C", 0.8333, 0.6667, 0.4259], ["C", 0.8333, 0.1667, 0.4259], ["Si", 1.0, 0.5, 0.3839], ["Si", 0.1667, 0.8333, 0.3839], ["Si", 0.0, 0.0, 0.3839], ["Si", 0.1667, 0.3333, 0.3839], ["Si", 0.3333, 0.6667, 0.3839], ["Si", 0.3333, 0.1667, 0.3839], ["Si", 0.5, 0.5, 0.3839], ["Si", 0.6667, 0.8333, 0.3839], ["Si", 0.5, 1.0, 0.3839], ["Si", 0.6667, 0.3333, 0.3839], ["Si", 0.8333, 0.6667, 0.3839], ["Si", 0.8333, 0.1667, 0.3839], ["C", 0.1667, 0.6667, 0.3699], ["C", 0.3333, 0.0, 0.3699], ["C", 0.1667, 0.1667, 0.3699], ["C", 0.3333, 0.5, 0.3699], ["C", 0.5, 0.8333, 0.3699], ["C", 0.5, 0.3333, 0.3699], ["C", 0.6667, 0.6667, 0.3699], ["C", 0.8333, 0.0, 0.3699], ["C", 0.6667, 0.1667, 0.3699], ["C", 0.8333, 0.5, 0.3699], ["C", 0.0, 0.8333, 0.3699], ["C", 0.0, 0.3333, 0.3699], ["H", 0.1667, 0.6667, 0.3462], ["H", 0.3333, 0.0, 0.3462], ["H", 0.1667, 0.1667, 0.3462], ["H", 0.3333, 0.5, 0.3462], ["H", 0.5, 0.8333, 0.3462], ["H", 0.5, 0.3333, 0.3462], ["H", 0.6667, 0.6667, 0.3462], ["H", 0.8333, 0.0, 0.3462], ["H", 0.6667, 0.1667, 0.3462], ["H", 0.8333, 0.5, 0.3462], ["H", 0.0, 0.8333, 0.3462], ["H", 0.0, 0.3333, 0.3462], ["Si", 0.9973, 0.4987, 0.9996], ["Si", 0.1674, 0.8323, 0.0019], ["Si", 0.0028, 0.0019, 0.9991], ["Si", 0.1677, 0.3366, 0.9992], ["Si", 0.3355, 0.6661, 0.0027], ["Si", 0.3316, 0.1654, 0.0011], ["Si", 0.5021, 0.5016, 0.9971], ["Si", 0.6636, 0.8301, 0.0002], ["Si", 0.5011, 0.9991, 0.0018], ["Si", 0.6667, 0.3306, 0.9993], ["Si", 0.8347, 0.668, 0.9998], ["Si", 0.8311, 0.1609, 0.9973], ["C", 0.1659, 0.6651, 0.0146], ["C", 0.3334, 0.9995, 0.0147], ["C", 0.1671, 0.1686, 0.0138], ["C", 0.336, 0.4996, 0.0137], ["C", 0.5004, 0.8336, 0.0151], ["C", 0.5, 0.3332, 0.0124], ["C", 0.6663, 0.6653, 0.0136], ["C", 0.8336, 0.9979, 0.0129], ["C", 0.6684, 0.1656, 0.0135], ["C", 0.8319, 0.4987, 0.0136], ["C", 0.0023, 0.835, 0.0135], ["C", 0.9972, 0.3308, 0.0123], ["Si", 0.166, 0.6661, 0.0562], ["Si", 0.3332, 0.9999, 0.0563], ["Si", 0.1665, 0.1671, 0.0556], ["Si", 0.3344, 0.4995, 0.0555], ["Si", 0.5004, 0.8335, 0.0564], ["Si", 0.5001, 0.3341, 0.0551], ["Si", 0.6661, 0.6659, 0.0553], ["Si", 0.8335, 0.9998, 0.0551], ["Si", 0.6677, 0.1668, 0.0555], ["Si", 0.8328, 0.4993, 0.0554], ["Si", 0.0002, 0.8338, 0.0556], ["Si", 0.9988, 0.3323, 0.0549], ["C", 0.1667, 0.5, 0.0696], ["C", 0.3333, 0.8333, 0.0696], ["C", 0.1667, 1.0, 0.0696], ["C", 0.3333, 0.3333, 0.0696], ["C", 0.5, 0.6667, 0.0696], ["C", 0.5, 0.1667, 0.0696], ["C", 0.6667, 0.5, 0.0696], ["C", 0.8333, 0.8333, 0.0696], ["C", 0.6667, 1.0, 0.0696], ["C", 0.8333, 0.3333, 0.0696], ["C", 0.0, 0.6667, 0.0696], ["C", 0.0, 0.1667, 0.0696], ["Si", 0.1667, 0.5, 0.1115], ["Si", 0.3333, 0.8333, 0.1115], ["Si", 0.1667, 1.0, 0.1115], ["Si", 0.3333, 0.3333, 0.1115], ["Si", 0.5, 0.6667, 0.1115], ["Si", 0.5, 0.1667, 0.1115], ["Si", 0.6667, 0.5, 0.1115], ["Si", 0.8333, 0.8333, 0.1115], ["Si", 0.6667, 1.0, 0.1115], ["Si", 0.8333, 0.3333, 0.1115], ["Si", 0.0, 0.6667, 0.1115], ["Si", 0.0, 0.1667, 0.1115], ["C", 0.1667, 0.6667, 0.1255], ["C", 0.3333, 0.0, 0.1255], ["C", 0.1667, 0.1667, 0.1255], ["C", 0.3333, 0.5, 0.1255], ["C", 0.5, 0.8333, 0.1255], ["C", 0.5, 0.3333, 0.1255], ["C", 0.6667, 0.6667, 0.1255], ["C", 0.8333, 0.0, 0.1255], ["C", 0.6667, 0.1667, 0.1255], ["C", 0.8333, 0.5, 0.1255], ["C", 0.0, 0.8333, 0.1255], ["C", 0.0, 0.3333, 0.1255], ["Si", 0.1667, 0.6667, 0.1673], ["Si", 0.3333, 0.0, 0.1673], ["Si", 0.1667, 0.1667, 0.1673], ["Si", 0.3333, 0.5, 0.1673], ["Si", 0.5, 0.8333, 0.1673], ["Si", 0.5, 0.3333, 0.1673], ["Si", 0.6667, 0.6667, 0.1673], ["Si", 0.8333, 0.0, 0.1673], ["Si", 0.6667, 0.1667, 0.1673], ["Si", 0.8333, 0.5, 0.1673], ["Si", 0.0, 0.8333, 0.1673], ["Si", 0.0, 0.3333, 0.1673], ["C", 1.0, 0.5, 0.1811], ["C", 0.1667, 0.8333, 0.1811], ["C", 0.0, 0.0, 0.1811], ["C", 0.1667, 0.3333, 0.1811], ["C", 0.3333, 0.6667, 0.1811], ["C", 0.3333, 0.1667, 0.1811], ["C", 0.5, 0.5, 0.1811], ["C", 0.6667, 0.8333, 0.1811], ["C", 0.5, 1.0, 0.1811], ["C", 0.6667, 0.3333, 0.1811], ["C", 0.8333, 0.6667, 0.1811], ["C", 0.8333, 0.1667, 0.1811], ["Si", 1.0, 0.5, 0.2231], ["Si", 0.1667, 0.8333, 0.2231], ["Si", 0.0, 0.0, 0.2231], ["Si", 0.1667, 0.3333, 0.2231], ["Si", 0.3333, 0.6667, 0.2231], ["Si", 0.3333, 0.1667, 0.2231], ["Si", 0.5, 0.5, 0.2231], ["Si", 0.6667, 0.8333, 0.2231], ["Si", 0.5, 1.0, 0.2231], ["Si", 0.6667, 0.3333, 0.2231], ["Si", 0.8333, 0.6667, 0.2231], ["Si", 0.8333, 0.1667, 0.2231], ["C", 0.1667, 0.6667, 0.237], ["C", 0.3333, 0.0, 0.237], ["C", 0.1667, 0.1667, 0.237], ["C", 0.3333, 0.5, 0.237], ["C", 0.5, 0.8333, 0.237], ["C", 0.5, 0.3333, 0.237], ["C", 0.6667, 0.6667, 0.237], ["C", 0.8333, 0.0, 0.237], ["C", 0.6667, 0.1667, 0.237], ["C", 0.8333, 0.5, 0.237], ["C", 0.0, 0.8333, 0.237], ["C", 0.0, 0.3333, 0.237], ["H", 0.1667, 0.6667, 0.2608], ["H", 0.3333, 0.0, 0.2608], ["H", 0.1667, 0.1667, 0.2608], ["H", 0.3333, 0.5, 0.2608], ["H", 0.5, 0.8333, 0.2608], ["H", 0.5, 0.3333, 0.2608], ["H", 0.6667, 0.6667, 0.2608], ["H", 0.8333, 0.0, 0.2608], ["H", 0.6667, 0.1667, 0.2608], ["H", 0.8333, 0.5, 0.2608], ["H", 0.0, 0.8333, 0.2608], ["H", 0.0, 0.3333, 0.2608], ["O", 0.0279, 0.4006, 0.8643], ["Dy", 0.1898, 0.2049, 0.9338], ["Dy", 0.0803, 0.6408, 0.8816], ["O", 0.5917, 0.7535, 0.7478], ["Dy", 0.4814, 0.7013, 0.9285], ["O", 0.6252, 0.9361, 0.9064], ["O", 0.5109, 0.5083, 0.9603], ["Al", 0.6925, 0.3973, 0.8659], ["O", 0.6787, 0.8465, 0.6451], ["O", 0.9298, 0.7724, 0.7238], ["O", 0.0604, 0.2591, 0.7353], ["O", 0.829, 0.1858, 0.6432], ["Al", 0.9418, 0.6147, 0.7159], ["Dy", 0.3275, 0.0465, 0.6747], ["Dy", 0.4004, 0.0523, 0.8661], ["O", 0.2131, 0.8693, 0.7641], ["O", 0.3504, 0.0631, 0.8135], ["Dy", 0.5803, 0.1346, 0.8056], ["O", 0.7767, 0.8466, 0.7929], ["O", 0.1531, 0.3188, 0.6417], ["O", 0.1991, 0.8499, 0.862], ["O", 0.8135, 0.1393, 0.9608], ["Dy", 0.821, 0.2857, 0.7408], ["Dy", 0.8254, 0.9473, 0.9328], ["O", 0.7869, 0.8015, 0.8533], ["O", 0.6966, 0.7201, 0.913], ["O", 0.8456, 0.5111, 0.8425], ["Al", 0.0391, 0.8396, 0.7567], ["O", 0.6772, 0.346, 0.6431], ["O", 0.4476, 0.9965, 0.7071], ["O", 0.1499, 0.4375, 0.6916], ["Al", 0.8844, 0.9206, 0.8247], ["O", 0.5794, 0.261, 0.8415], ["O", 0.9543, 0.7401, 0.7891], ["O", 0.3137, 0.244, 0.7572], ["Dy", 0.9909, 0.1902, 0.6774], ["O", 0.4038, 0.0554, 0.9142], ["O", 0.1857, 0.1476, 0.6975], ["O", 0.0736, 0.0049, 0.826], ["O", 0.8105, 0.9779, 0.7001], ["Al", 0.9626, 0.4454, 0.8334], ["O", 0.0909, 0.2834, 0.8028], ["O", 0.8519, 0.322, 0.8061], ["O", 0.9049, 0.5123, 0.7485], ["O", 0.1894, 0.8324, 0.9637], ["O", 0.2459, 0.5698, 0.7568], ["Al", 0.3381, 0.9975, 0.9493], ["Al", 0.9029, 0.1873, 0.8021], ["O", 0.3302, 0.6691, 0.9664], ["Al", 0.204, 0.4435, 0.7285], ["O", 0.6674, 0.325, 0.9628], ["Al", 0.8213, 0.3474, 0.6639], ["Dy", 0.2621, 0.5277, 0.8045], ["O", 0.0465, 0.01, 0.7574], ["O", 0.1794, 0.8395, 0.6463], ["O", 0.3323, 0.19, 0.6416], ["Dy", 0.7945, 0.5141, 0.7907], ["Dy", 0.0795, 0.2281, 0.8637], ["O", 0.0122, 0.0126, 0.9628], ["Al", 0.6577, 0.4843, 0.6681], ["Al", 0.6063, 0.6954, 0.7847], ["O", 0.8411, 0.6736, 0.9643], ["Dy", 0.1822, 0.6332, 0.6666], ["O", 0.0119, 0.5202, 0.9636], ["Al", 0.1575, 0.1614, 0.7354], ["Al", 0.7619, 0.6802, 0.8811], ["O", 0.6966, 0.3267, 0.9003], ["Dy", 0.3376, 0.3738, 0.6717], ["Dy", 0.8423, 0.8203, 0.6739], ["O", 0.1748, 0.343, 0.9634], ["O", 0.1203, 0.6045, 0.8214], ["Dy", 0.6054, 0.9657, 0.6782], ["O", 0.8033, 0.232, 0.6946], ["O", 0.4902, 0.001, 0.9652], ["O", 0.809, 0.6452, 0.6438], ["O", 0.9907, 0.0061, 0.6453], ["O", 0.0008, 0.1069, 0.9033], ["O", 0.4442, 0.7468, 0.6984], ["Dy", 0.159, 0.84, 0.8148], ["O", 0.2913, 0.3163, 0.8911], ["O", 0.1308, 0.7009, 0.7083], ["Dy", 0.3257, 0.7987, 0.7348], ["O", 0.2313, 0.6815, 0.9152], ["O", 0.8587, 0.0721, 0.8331], ["O", 0.3192, 0.1406, 0.9643], ["O", 0.8834, 0.6348, 0.8968], ["Dy", 0.8169, 0.9444, 0.7479], ["Dy", 0.7052, 0.5134, 0.9348], ["O", 0.6064, 0.503, 0.8718], ["O", 0.7852, 0.1053, 0.7713], ["O", 0.646, 0.8254, 0.9644], ["O", 0.49, 0.0118, 0.6441], ["O", 0.3236, 0.3829, 0.8346], ["O", 0.5206, 0.9747, 0.8414], ["O", 0.8213, 0.492, 0.689], ["O", 0.3826, 0.4717, 0.7201], ["O", 0.3559, 0.6553, 0.6418], ["O", 0.6476, 0.6215, 0.6948], ["Al", 0.4187, 0.461, 0.8686], ["O", 0.6361, 0.2814, 0.7641], ["Dy", 0.2505, 0.1945, 0.8035], ["Dy", 0.5227, 0.3727, 0.7377], ["Dy", 0.5935, 0.8393, 0.8592], ["O", 0.5113, 0.3287, 0.6901], ["O", 0.52, 0.4932, 0.6425], ["O", 0.4857, 0.6915, 0.811], ["Dy", 0.6524, 0.1489, 0.9301], ["Al", 0.5234, 0.6549, 0.7141], ["Al", 0.1742, 0.6607, 0.9511], ["O", 0.9817, 0.4795, 0.643], ["O", 0.4398, 0.6303, 0.8789], ["O", 0.6121, 0.5359, 0.7765]]}, "definitions": "The barrier for holes is the channel's valence edge less the insulator's, and that for electrons is the insulator's conduction edge less the channel's. By our own rule, the glass's valence edge passes over one filled level for every 20 anions, which in oxides usually puts it 0.2 to 0.7 eV under the highest, and with nitrogen can put it further. Its conduction edge passes over up to as many empty levels that are spread over fewer than ten atoms.", "run_times": ["r²SCAN and HSE06 on the channel's crystal in our DFT code (8 atoms): 8 s on 16 vCPUs (Intel Xeon).", "melt, quench and vibrations of the glass with PET-MAD, 6 runs (105 atoms): 849 to 992 s each on 4 vCPUs (Intel Xeon).", "r²SCAN relaxation of the glass in our DFT code, 6 runs (105 atoms): 105 to 225 s each on 16 vCPUs (AMD EPYC).", "levels of the glass in our DFT code, once with HSE06 and twice with dielectric-dependent PBE0, 6 runs (105 atoms): 198 to 584 s each on 16 vCPUs (AMD EPYC, Intel Xeon).", "melt and quench of the insulator on the channel with PET-MAD, 10 runs (280 atoms): 1,098 to 1,620 s each on 16 vCPUs (AMD EPYC).", "r²SCAN relaxation of the stack in our DFT code, 10 runs (376 atoms): 215 to 518 s each on 16 vCPUs (Intel Xeon)."]}